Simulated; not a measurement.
{"formula": "RuIrSb6", "space_group": "C2/m", "property": "orbital make-up of the electronic states", "method": {"name": "r²SCAN+rVV10, with Löwdin's projections of the states", "program": "our DFT code", "known_error": "In our tests on 61 crystals, our DFT code and VASP agreed within 0.05 eV on a centre and 1 point on a share nine times in ten, but another choice of orbitals often changes a share by 10 to 60% of itself, and typically moves a centre by 0.1 eV, or by 0.3 for an early metal's d and 0.7 for a metal's p."}, "notes": ["Our DFT code projects the states on free atoms' orbitals, made orthogonal by Löwdin's method, and our own script averages over energy, so counts and shares are approximate.", "A shell's centre is the mean energy of the middle 80% of its filled states, over all its element's atoms, and its marks are the means around their 10% and 90% points. Its count includes its share of the bonds, so a formally empty shell has one too.", "Energies are from the Fermi level, and states are counted down to −12 eV, or −17 for Sb 5s and Sb 5p. A shell may have gaps between its marks, so its centre is a mean and needn't be a level. Weight in a distant band can pull a mark far out, and the centre too.", "Densities of states are of both spins, and are converged to about 5%, except beside narrow peaks and in dips. Those at the Fermi level are averaged over about 0.1 eV, so beside a steep edge they take in its tail.", "The rest of the states lies in shells that aren't named, such as most elements' outer s, or in no orbital, as between the atoms. Most metals' empty p shells aren't projected on, so their neighbours' counts and shares take in part of that weight.", "These states are calculated without spin–orbit coupling, which would split Ir 5d and Sb 5p."], "structure": {"cell": {"a": 13.116, "b": 9.285, "c": 9.287, "beta": 134.86}, "sites": [["Ru", "4e", 0.25, 0.25, 0], ["Ir", "4f", 0.25, 0.25, 0.5], ["Sb", "4i", 0.1584, 0, 0.5046], ["Sb", "4i", 0.1605, 0, 0.8166], ["Sb", "8j", 0.0019, 0.3452, 0.6613], ["Sb", "8j", 0.1546, 0.1598, 0.1532]], "relaxed_in": "r²SCAN+rVV10", "starting_structure": "a calculated one from the Alexandria database"}, "values": {"filled_shells": {"Ru 4d": {"electrons_per_atom": 7.7, "centre_eV": -1.75, "lower_mark_eV": -4.3, "upper_mark_eV": -0.4}, "Ir 5d": {"electrons_per_atom": 8.2, "centre_eV": -2.6, "lower_mark_eV": -4.9, "upper_mark_eV": -1.0}, "Sb 5s": {"electrons_per_atom": 1.7, "centre_eV": -8.99, "lower_mark_eV": -11.2, "upper_mark_eV": -4.6}, "Sb 5p": {"electrons_per_atom": 3.2, "centre_eV": -2.77, "lower_mark_eV": -6.8, "upper_mark_eV": -0.5}}, "states_at_the_fermi_level_per_eV_per_atom": 0.62, "mean_states_per_eV_per_atom_in_ranges_from_the_fermi_level": {"−1.5 to 0 eV": 0.97, "−0.3 to 0 eV": 0.89, "0 to 0.3 eV": 0.39, "0 to 1.5 eV": 0.084}, "shares_at_the_fermi_level_percent": {"Sb 5p": 64, "Ru 4d": 25, "Ir 5d": 6, "Sb 5s": 2, "the rest": 4}, "states_at_the_fermi_level_per_eV_per_atom_of_its_element": {"Ru 4d": 1.23, "Ir 5d": 0.29, "Sb 5s": 0.014, "Sb 5p": 0.53}}, "ground_state": {"method": "r²SCAN+rVV10", "program": "our DFT code", "energy_above_hull_meV_per_atom": 43, "magnetic_order": "none"}, "notes_on_the_results": {"notes": ["Within 1.5 eV of the Fermi level the density of states, per eV and atom and averaged over about 0.1 eV, is highest (1.09) at −1.15 eV. Unaveraged, it is under 0.002, as in a gap or a very light band, from about +0.89 to +1.59 eV."]}, "run_times": {"this_property": ["Our DFT code, r²SCAN+rVV10 single point with density of states (16 atoms, 6×6×6 k-mesh, 10×10×10 k-mesh for the density of states): 95 s on 16 vCPUs (AMD EPYC)."]}}